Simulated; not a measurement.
{"formula": "InNb6Te8", "space_group": "P-6", "property": "optical response and colour of a metal", "method": {"name": "r²SCAN", "program": "dft", "known_error": "In our tests on 21 metals, its reflectance near 633 nm missed the measured one by 4 percentage points in the median, but by 19 to 28 in copper, TiN and AuAl₂, and in an earlier test by 38 in VN."}, "notes": ["The spectrum is that of independent particles, without local fields or spin–orbit coupling. The free electrons' damping isn't calculated, but taken as 0.1 eV. The transitions between bands are smeared by 0.1 eV, and their lifetimes, which would smooth peaks and dips, are left out.", "A reflectance is a flat surface's at normal incidence, and the colour is that of its mirror reflection in daylight. They and ε are means over polarisations. The film is free-standing and has that mean ε, and the sunlight is AM1.5G. The sphere is far smaller than the wavelength, and a value for a range is a mean over photon energy. The dip is the lowest clear local minimum from 390 to 750 nm, and its place is only rough.", "The lowest plasmon is taken as the first energy at which ε₁ rises through zero with an ε₂ under 2, or under 5 if that zero is sharp. The strongest peak of energy loss can lie far higher. Over 8 eV ε₁ often grazes zero, so the plasmon can be many eV wide, and another zero could have counted. Its energy hasn't been tested against measurement."], "caution": "Some of these results are doubtful; see the notes after them.", "structure": {"cell": {"a": 10.811, "c": 3.672}, "sites": [["In", "1a", 0, 0, 0], ["Nb", "3j", 0.4869, 0.0998, 0], ["Nb", "3k", 0.0997, 0.6102, 0.5], ["Te", "1c", "1/3", "2/3", 0], ["Te", "1f", "2/3", "1/3", 0.5], ["Te", "3j", 0.3383, 0.275, 0], ["Te", "3k", 0.0636, 0.3355, 0.5]], "relaxed_in": "r²SCAN", "starting_structure": "a calculated one from the Alexandria database"}, "values": {"unscreened_plasma_energy_of_free_electrons_eV": 1.99, "least_unscreened_plasma_energy_over_polarisations_eV": 0.43, "polarisation_of_plasmon_and_onset": "along c", "lowest_plasmon_eV": 18.54, "interband_onset_eV": 0.53, "reflectance_percent": {"450 nm": 43, "550 nm": 45, "633 nm": 47, "650 nm": 47}, "permittivity_at_633_nm": {"ε1": 13, "ε2": 18}, "dip_in_reflectance": {"wavelength_nm": 430, "reflectance_percent": 42}, "interband_ε2": {"0.5 eV": 1.7, "0.75 eV": 3.9, "1 eV": 13, "1.25 eV": 13, "1.5 eV": 13, "2 eV": 17, "3 eV": 14, "5 eV": 12}, "colour_CIELAB": {"L*": 73, "a*": 0, "b*": 2, "C*": 2}, "sunlight_absorbed_by_an_opaque_piece_percent": 55, "daylight_through_a_10_nm_film_percent": 26, "width_of_hyperbolic_range_eV": 0.32, "absorption_of_a_small_sphere_in_water_um2_per_um3": {"400 to 700 nm": 9.4, "700 to 1350 nm": 3.0}, "mean_interband_ε2_from_800_to_2500_nm": 9.4}, "ground_state": {"method": "r²SCAN", "program": "dft", "energy_above_hull_meV_per_atom": 23, "magnetic_order": "none"}, "notes_on_the_results": {"notes": ["The free electrons' plasma energy is 1.99 eV (0.4 across c and 3.4 along c). The plasmon is given for light polarised along c, where the crystal conducts best. That polarisation's ε₁ first rises through zero at 0.69 eV, but with an ε₂ of 6.0 that is too damped to count as a plasmon. The lowest zero that is sharp, or has little loss, is the plasmon at 18.54 eV.", "Up to 8 eV, the mean ε₂ of the transitions between bands has local peaks of 18 at 1.9 eV and 17 at 3.6 eV. For light polarised along c, the ε₂ of the transitions between bands first reaches 1 at 0.53 eV. A clear window, in which it stays under 1 just above the plasmon, is looked for only where the plasmon lies under 5 eV.", "The absorption of a small sphere of it in water has no strong, clear peak between 0.5 and 5 eV, but rises to 45 μm² per μm³ by 5 eV. The sphere's plasmon needs ε₁ near −3.5 and a small ε₂.", "From 0.3 eV, the lowest energy that is looked at, to 0.62 eV the crystal is hyperbolic: ε₁ is negative for one polarisation and positive for another, and in both larger in size than ε₂. The loss matters least at 0.39 eV, where ε is 21 + 1.9i across c and −51 + 19i along c. Its upper end is set by the negative ε₁, and just beyond it ε is −5.3 + 6.1i along c.", "Its free electrons move almost only along one direction. Such a metal often opens a gap by a Peierls distortion, which needs a larger cell or less symmetry than the relaxation allows."]}, "run_times": {"this_property": ["r²SCAN single point with independent-particle optics (15 atoms, 192 k-points, 244 bands, k·p interpolation between the k-points): 3.6 min on 4 vCPUs (AMD EPYC)."]}}